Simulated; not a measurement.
{"formula": "CmPd3", "space_group": "Pm-3m", "property": "altermagnetism and spin splitting", "method": {"name": "r²SCAN", "program": "dft", "known_error": "Its classing of a given order agreed with a second analysis for all 137 antiferromagnets in our tests, so it is as sure as the calculated order and structure."}, "notes": ["These values belong to the calculated collinear order, which may well not be the real one, and another order would have others.", "The values leave out spin–orbit coupling.", "The remaining notes are on the crystal's structure and ground state.", "Nearly all the compounds of Cm from which the hull is built are copies of like elements' compounds, so a missing competing phase is likelier than usual.", "r²SCAN can choose the wrong magnetic order in a metal."], "values": {"is_altermagnet": false, "largest_spin_moment_within_a_sphere_μB": 6.76}, "structure": {"cell": {"a": 4.139}, "sites": [["Cm", "1a", 0, 0, 0], ["Pd", "3c", 0, 0.5, 0.5]], "relaxed_in": "r²SCAN", "starting_structure": "a measured one from the Crystallography Open Database"}, "ground_state": {"method": "r²SCAN", "program": "dft", "energy_above_hull_meV_per_atom": 0, "magnetic_order": "antiferromagnetic"}, "notes_on_the_results": {"notes": ["In the calculated order, spins are opposed in 2/3 of the Cm–Cm pairs at 4.14 Å and in 2/3 at 5.85 Å. The real crystal's pattern can be another.", "It isn't an altermagnet, since a translation takes one spin's atoms to the other's, which makes the two spins' bands the same at every k-point. None of the orders that were searched is one."]}}